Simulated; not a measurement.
{"formula": "Li3Zn2SbO6", "space_group": "C2/m", "property": "point defect", "of": {"defect": "Mg on Li's site", "site": ["Li", "4g", 0, 0.329, 0]}, "method": {"name": "r²SCAN supercell at one k-point, searched from several starting structures in PBEsol, corrected for its size, and set against HSE06's band edges", "program": "VASP 6.6.1, with our DFT code for the band edges and the permittivity, and pydefect 0.10.1 for the correction"}, "notes": ["Charges from +1 to −1 were calculated, in a supercell of 96 atoms whose images lie 10.4 Å apart. There, at one mean-value k-point, away from Γ, VASP relaxed twelve defect structures with PBEsol, and then, with r²SCAN, the best at each charge that the defect held. A relaxation stops, often at its first step in the second functional, once it is predicted to gain under 4 meV more in the first or 8 meV in the second, and that gain is counted. One that runs out of steps may have up to 50 meV left. The size correction (after Kumagai and Oba) uses a static permittivity of 14 to 25 by axis. Of two sites it is on the one that is lowest at a charge of +1, by 0.06 eV in PBEsol. Its other charges were started only there, and on another site its levels may differ.", "The remaining notes are on the crystal's structure and ground state.", "The gap in r²SCAN is typically 20 to 30% too narrow, by our tests."], "caution": "Some of these results are doubtful; see the notes after them.", "structure": {"cell": {"a": 5.246, "b": 9.035, "c": 5.181, "beta": 110.21}, "sites": [["Li", "2a", 0, 0, 0], ["Li", "4g", 0, 0.329, 0], ["Zn", "4h", 0, 0.1664, 0.5], ["Sb", "2d", 0, 0.5, 0.5], ["O", "4i", 0.263, 0, 0.7284], ["O", "8j", 0.235, 0.3425, 0.7356]], "relaxed_in": "r²SCAN", "starting_structure": "a calculated one from the Materials Project"}, "values": {"host_band_gap_eV": 4.55, "stable_charges": [1, 0], "further_charges_may_be_stable": true, "transition_levels": [{"charges": "+1/0", "above_valence_band_eV": null, "below_conduction_band_eV": null}], "formation_energy_with_fermi_level_at_valence_band_top_eV": {"+1": -2.48, "0": null, "-1": 6.3}, "formation_energy_with_fermi_level_in_mid_gap_eV": -0.21, "growth_for_these_energies": {"favours_the_defect": "most", "chemical_potentials_from_elements_at_0_K_eV": {"Mg": -3.69, "Li": -2.17}, "in_equilibrium_with": ["the phases into which the crystal would decompose, in its place", "elemental Sb", "solid Li₃SbO₄ from the Materials Project", "solid MgSb₂O₄ from the Materials Project", "solid Li₃Mg₂SbO₆ from our own calculations"]}, "unpaired_electrons": {"+1": 0, "0": 1}}, "ground_state": {"method": "r²SCAN", "program": "our DFT code", "energy_above_hull_meV_per_atom": 13, "magnetic_order": "none"}, "notes_on_the_results": {"notes": ["Aligned by the mean electrostatic potential, HSE06's valence-band top lies 0.94 eV below r²SCAN's, and its conduction-band bottom 0.28 eV above r²SCAN's, whose gap is 3.33 eV with the supercell's settings. These values leave out spin–orbit coupling, which hardly changes the ground state's gap. Unless it is said below, a deep level stays put while those edges move, so its depth changes by that edge's shift.", "It isn't known whether the defect can turn negative.", "At a charge of +1, it has 6 O at 2.09 to 2.14 Å, where Li had 6 O at 2.14 to 2.21 Å. At a charge of 0 the defect has the localised electron. 30% of its orbital is on one Sb, with 61% in all on six O nearby. The Sb's 6 bonds to O, of 1.98 to 2.02 Å, lengthen by between 0.11 and 0.16 Å.", "These energies put the crystal 13 meV per atom above its competing phases of other formulas, which is within the functional's error, so it is taken as level with them, which narrows the chemical potentials' range or fixes them.", "The following capture's numbers are only for information, and aren't settled, since the energy of one of its two charges isn't. At a charge of 0 the defect can capture a hole from the valence-band top, which frees 4.11 eV. The atoms then move, by 1.5 amu^½ Å in mass-weighted distance, and give 1.66 eV to phonons, so the emission peaks at 2.45 eV. Of that relaxation, 0.43 eV is the correction for the cell's size, mostly for the ions' polarisation beyond it. The motion and its forces are only those within the cell. By the forces that set off that motion, the phonons' mean energy is 68 meV, and so the Huang–Rhys factor is 25. That makes the band 0.79 eV wide at half its height in the cold, and 0.85 eV at 300 K. The two states' parabolas cross 0.90 eV up, which is the classical barrier to capture without light. Any error in HSE06's gap passes into these energies.", "At a charge of −1 the extra electrons spread widely from each of the search's usual starting structures that settled in PBEsol, whose conduction band lies too low. So four distorted starting structures were relaxed again at a k-point where that band lies 0.59 eV higher. The lowest structure that kept those electrons localised was relaxed in r²SCAN at the usual k-point, and kept them there too.", "At a charge of 0 the electron is loosely trapped. In our tests such ones came out up to 1.1 eV deeper than in HSE06, so that charge's energy and levels aren't settled.", "These numbers aren't settled, and are only for information. With the Fermi level at the valence-band top, the formation energy came out at 1.63 eV at a charge of 0. A localised carrier's energy is from an orbital of the distorted cell without it, and moves with its band edge from r²SCAN to HSE06. Counted from the valence-band top, the runs put the level (+1/0) at 4.11 eV.", "O₂ is taken as no richer than at 1000 K and 1 bar, and all else is at 0 K. With the Fermi level less than 2.48 eV above the valence-band top its energy is below zero, so it would form until it had pushed the Fermi level back.", "Only the nearest neighbours are listed, so longer bonds may be left out. HSE06 often makes so wide a gap too narrow, by a few tenths of an eV or, in the widest, by over 2 eV, so levels may lie further from one edge or both than is given, and one just inside the true gap may be missed. The edges' error also passes into the formation energies of charged states, and of those with a shallow or localised carrier."], "on_the_method": {"known_error": "Twenty donors' levels were 0.15 eV from measured ones on average, but the seven deeper than 0.1 eV were 0.4 off and the worst 1.4; formation energies were 0.5 eV off for Schottky and Frenkel pairs, nearly all in halides, and a like calculation of neutral oxygen vacancies was 0.8 eV off."}}, "run_times": {"this_property": ["Our DFT code, r²SCAN single point (12 atoms, 100 k-points): 9 s on 4 vCPUs (AMD EPYC).", "Our DFT code, HSE06 single point with band energies (12 atoms, 40 k-points, bands at 2 k-points): 23 s on 16 vCPUs (AMD EPYC).", "Our DFT code, r²SCAN single point with band energies (12 atoms, 180 k-points, bands at 4 k-points): 12 s on 4 vCPUs (AMD EPYC).", "Our DFT code, r²SCAN DFPT Γ-point phonons, permittivity and Born charges with their ground state (12 atoms, 100 k-points, further k-points of its own for the field's response): 21 s on 16 vCPUs (AMD EPYC).", "pydefect, finite-size charge corrections, 15 runs: 2 to 3 s each on 4 vCPUs (AMD EPYC), summing to 31 s.", "Its runs, timed or not, include those on the perfect crystal, and any on an element, but not those behind its hull of competing phases."]}}